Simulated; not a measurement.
{"material": "amorphous Ti₀.₆Hf₀.₄O₁.₄₅N₀.₃₆ on 4H-SiC", "family": "amorphous insulators on GaN and silicon carbide", "design": {"channel": "4H-SiC", "host": "Ti", "guest": "Hf", "share": 0.4, "nitrogen": 0.2}, "what": "one periodic stack of amorphous Ti₀.₆Hf₀.₄O₁.₄₅N₀.₃₆ and 4H-SiC(0001), with two interfaces", "formula": "Hf14Ti21C120H24N14O61Si120", "method": "Quenched from the melt with the learned potential PET-MAD, and partly relaxed in r²SCAN with the channel's inner planes held. The barriers use this stack's line-up, HSE06 edges for the channel, and dielectric-dependent PBE0 edges for the vibrating glass. The channel is two mirrored halves, whose backs are capped with hydrogen and face each other across a gap.", "check_against_measurements": {"summary": "Barriers for holes were compared with 18 photoemission values from three groups, mostly of simple oxides on GaN. A change of insulator within one group's values was 0.63 eV off, against 1.03 eV for predicting no change, but among the metal oxides alone it was hardly better than predicting no change. Barriers for electrons failed the same check (1.6 eV off, no better than no change), and oxynitrides, the interface's own dipole and the other properties are unchecked.", "properties": {"barrier for holes": {"bar": "missed, with an error in a change of 0.63 eV, where 0.5 was allowed and predicting no change gives 1.03", "least_change_taken_as_resolved": "0.65 eV"}}, "failed": {"barrier for electrons": "an error in a change of 1.63 eV, against a bar of 0.50 and 1.60 for predicting no change"}}, "known_limit": "Against 12 measured cases on GaN and SiC, ten of this method's conduction edges were within about 0.8 eV, as often high as low. MgO's was about 3 eV too low, and that of an oxide of Al and Ti 1.5 eV too high. So a change in the barrier for electrons between insulators was no better than predicting none.", "caveats": ["By our own rule, a cell is partly crystallised if its cations' strongest Bragg peak is over half a perfect crystal's. Glassy ones have 0.15 to 0.4 of it, and some lie between.", "The hybrid's gaps of these glasses can miss those of real films by about 2 eV either way. Silica's is 9.9 eV against a measured 8.9 (Afanas'ev and Stesmans, 2000), and MgO's barriers on GaN are 2.3 eV for holes and 0.1 for electrons, against a measured 1.2 and 2.8 (Supardan and colleagues, 2019)."], "quench_ps": 13.8, "partly_crystallised": false, "strongest_bragg_peak_of_the_cations": 0.281, "barriers_ev": {"electrons": -0.613, "holes": 1.057}, "r2scan_gap_at_one_k_point_ev": 1.279, "largest_force_left_ev_angstrom": 0.078, "structure_from_learned_potential": {"lattice_angstrom": [[9.228, 5.328, 0.0], [-9.228, 5.328, 0.0], [0.0, 0.0, 43.245]], "sites_fractional": [["Si", 0.0037, 0.5024, 0.6321], ["Si", 0.1616, 0.8387, 0.635], ["Si", 0.998, 0.0003, 0.6328], ["Si", 0.1706, 0.3319, 0.6306], ["Si", 0.3312, 0.6687, 0.6344], ["Si", 0.3381, 0.1684, 0.6348], ["Si", 0.497, 0.4993, 0.6346], ["Si", 0.6613, 0.8293, 0.6335], ["Si", 0.5021, 0.0009, 0.6362], ["Si", 0.6711, 0.3338, 0.6333], ["Si", 0.8276, 0.6654, 0.6325], ["Si", 0.8357, 0.1683, 0.6331], ["C", 0.1672, 0.6719, 0.6197], ["C", 0.3348, 0.0007, 0.6206], ["C", 0.1693, 0.1634, 0.6182], ["C", 0.334, 0.5033, 0.6188], ["C", 0.4981, 0.834, 0.6196], ["C", 0.5027, 0.3349, 0.6199], ["C", 0.6626, 0.6648, 0.6186], ["C", 0.8301, 0.9987, 0.6194], ["C", 0.6674, 0.1662, 0.6195], ["C", 0.8351, 0.5015, 0.6187], ["C", 0.9948, 0.8325, 0.6188], ["C", 0.0022, 0.3341, 0.6184], ["Si", 0.1672, 0.6682, 0.5757], ["Si", 0.3336, 0.0, 0.5764], ["Si", 0.1675, 0.1656, 0.5751], ["Si", 0.334, 0.5014, 0.5754], ["Si", 0.4994, 0.8336, 0.5759], ["Si", 0.5004, 0.3336, 0.5759], ["Si", 0.6657, 0.6662, 0.5753], ["Si", 0.8324, 0.9995, 0.5755], ["Si", 0.6661, 0.166, 0.5757], ["Si", 0.8336, 0.5004, 0.5752], ["Si", 0.9991, 0.8331, 0.5754], ["Si", 0.0001, 0.3335, 0.575], ["C", 0.1667, 0.5, 0.561], ["C", 0.3333, 0.8333, 0.561], ["C", 0.1667, 1.0, 0.561], ["C", 0.3333, 0.3333, 0.561], ["C", 0.5, 0.6667, 0.561], ["C", 0.5, 0.1667, 0.561], ["C", 0.6667, 0.5, 0.561], ["C", 0.8333, 0.8333, 0.561], ["C", 0.6667, 1.0, 0.561], ["C", 0.8333, 0.3333, 0.561], ["C", 0.0, 0.6667, 0.561], ["C", 0.0, 0.1667, 0.561], ["Si", 0.1667, 0.5, 0.5172], ["Si", 0.3333, 0.8333, 0.5172], ["Si", 0.1667, 1.0, 0.5172], ["Si", 0.3333, 0.3333, 0.5172], ["Si", 0.5, 0.6667, 0.5172], ["Si", 0.5, 0.1667, 0.5172], ["Si", 0.6667, 0.5, 0.5172], ["Si", 0.8333, 0.8333, 0.5172], ["Si", 0.6667, 1.0, 0.5172], ["Si", 0.8333, 0.3333, 0.5172], ["Si", 0.0, 0.6667, 0.5172], ["Si", 0.0, 0.1667, 0.5172], ["C", 0.1667, 0.6667, 0.5027], ["C", 0.3333, 0.0, 0.5027], ["C", 0.1667, 0.1667, 0.5027], ["C", 0.3333, 0.5, 0.5027], ["C", 0.5, 0.8333, 0.5027], ["C", 0.5, 0.3333, 0.5027], ["C", 0.6667, 0.6667, 0.5027], ["C", 0.8333, 0.0, 0.5027], ["C", 0.6667, 0.1667, 0.5027], ["C", 0.8333, 0.5, 0.5027], ["C", 0.0, 0.8333, 0.5027], ["C", 0.0, 0.3333, 0.5027], ["Si", 0.1667, 0.6667, 0.459], ["Si", 0.3333, 0.0, 0.459], ["Si", 0.1667, 0.1667, 0.459], ["Si", 0.3333, 0.5, 0.459], ["Si", 0.5, 0.8333, 0.459], ["Si", 0.5, 0.3333, 0.459], ["Si", 0.6667, 0.6667, 0.459], ["Si", 0.8333, 0.0, 0.459], ["Si", 0.6667, 0.1667, 0.459], ["Si", 0.8333, 0.5, 0.459], ["Si", 0.0, 0.8333, 0.459], ["Si", 0.0, 0.3333, 0.459], ["C", 1.0, 0.5, 0.4446], ["C", 0.1667, 0.8333, 0.4446], ["C", 0.0, 0.0, 0.4446], ["C", 0.1667, 0.3333, 0.4446], ["C", 0.3333, 0.6667, 0.4446], ["C", 0.3333, 0.1667, 0.4446], ["C", 0.5, 0.5, 0.4446], ["C", 0.6667, 0.8333, 0.4446], ["C", 0.5, 1.0, 0.4446], ["C", 0.6667, 0.3333, 0.4446], ["C", 0.8333, 0.6667, 0.4446], ["C", 0.8333, 0.1667, 0.4446], ["Si", 1.0, 0.5, 0.4008], ["Si", 0.1667, 0.8333, 0.4008], ["Si", 0.0, 0.0, 0.4008], ["Si", 0.1667, 0.3333, 0.4008], ["Si", 0.3333, 0.6667, 0.4008], ["Si", 0.3333, 0.1667, 0.4008], ["Si", 0.5, 0.5, 0.4008], ["Si", 0.6667, 0.8333, 0.4008], ["Si", 0.5, 1.0, 0.4008], ["Si", 0.6667, 0.3333, 0.4008], ["Si", 0.8333, 0.6667, 0.4008], ["Si", 0.8333, 0.1667, 0.4008], ["C", 0.1667, 0.6667, 0.3862], ["C", 0.3333, 0.0, 0.3862], ["C", 0.1667, 0.1667, 0.3862], ["C", 0.3333, 0.5, 0.3862], ["C", 0.5, 0.8333, 0.3862], ["C", 0.5, 0.3333, 0.3862], ["C", 0.6667, 0.6667, 0.3862], ["C", 0.8333, 0.0, 0.3862], ["C", 0.6667, 0.1667, 0.3862], ["C", 0.8333, 0.5, 0.3862], ["C", 0.0, 0.8333, 0.3862], ["C", 0.0, 0.3333, 0.3862], ["H", 0.1667, 0.6667, 0.3615], ["H", 0.3333, 0.0, 0.3615], ["H", 0.1667, 0.1667, 0.3615], ["H", 0.3333, 0.5, 0.3615], ["H", 0.5, 0.8333, 0.3615], ["H", 0.5, 0.3333, 0.3615], ["H", 0.6667, 0.6667, 0.3615], ["H", 0.8333, 0.0, 0.3615], ["H", 0.6667, 0.1667, 0.3615], ["H", 0.8333, 0.5, 0.3615], ["H", 0.0, 0.8333, 0.3615], ["H", 0.0, 0.3333, 0.3615], ["Si", 0.0002, 0.5038, 0.9986], ["Si", 0.1722, 0.8401, 0.9967], ["Si", 0.0009, 0.9996, 0.9977], ["Si", 0.1671, 0.3355, 0.0002], ["Si", 0.3368, 0.6684, 0.0003], ["Si", 0.3374, 0.1707, 0.9986], ["Si", 0.5015, 0.506, 0.9999], ["Si", 0.6718, 0.8356, 0.0021], ["Si", 0.5045, 0.999, 0.9987], ["Si", 0.6662, 0.3358, 0.0001], ["Si", 0.8333, 0.6682, 0.9993], ["Si", 0.8382, 0.1757, 0.0013], ["C", 0.1691, 0.671, 0.0125], ["C", 0.3385, 0.0028, 0.013], ["C", 0.1674, 0.167, 0.013], ["C", 0.3343, 0.5016, 0.015], ["C", 0.503, 0.8342, 0.0148], ["C", 0.5006, 0.338, 0.0138], ["C", 0.6689, 0.6683, 0.015], ["C", 0.8377, 0.0057, 0.0142], ["C", 0.6668, 0.1678, 0.0143], ["C", 0.8341, 0.5026, 0.0142], ["C", 0.0027, 0.8345, 0.0132], ["C", 0.0032, 0.3394, 0.0148], ["Si", 0.1667, 0.6677, 0.0573], ["Si", 0.3341, 0.0003, 0.0573], ["Si", 0.1665, 0.1661, 0.0574], ["Si", 0.3333, 0.5002, 0.0583], ["Si", 0.5002, 0.8336, 0.0584], ["Si", 0.4998, 0.3341, 0.0579], ["Si", 0.6671, 0.6665, 0.0585], ["Si", 0.8347, 0.0012, 0.0582], ["Si", 0.6661, 0.1665, 0.0581], ["Si", 0.8337, 0.5009, 0.0579], ["Si", 0.001, 0.8335, 0.0574], ["Si", 0.0005, 0.3347, 0.0583], ["C", 0.1667, 0.5, 0.0727], ["C", 0.3333, 0.8333, 0.0727], ["C", 0.1667, 1.0, 0.0727], ["C", 0.3333, 0.3333, 0.0727], ["C", 0.5, 0.6667, 0.0727], ["C", 0.5, 0.1667, 0.0727], ["C", 0.6667, 0.5, 0.0727], ["C", 0.8333, 0.8333, 0.0727], ["C", 0.6667, 1.0, 0.0727], ["C", 0.8333, 0.3333, 0.0727], ["C", 0.0, 0.6667, 0.0727], ["C", 0.0, 0.1667, 0.0727], ["Si", 0.1667, 0.5, 0.1164], ["Si", 0.3333, 0.8333, 0.1164], ["Si", 0.1667, 1.0, 0.1164], ["Si", 0.3333, 0.3333, 0.1164], ["Si", 0.5, 0.6667, 0.1164], ["Si", 0.5, 0.1667, 0.1164], ["Si", 0.6667, 0.5, 0.1164], ["Si", 0.8333, 0.8333, 0.1164], ["Si", 0.6667, 1.0, 0.1164], ["Si", 0.8333, 0.3333, 0.1164], ["Si", 0.0, 0.6667, 0.1164], ["Si", 0.0, 0.1667, 0.1164], ["C", 0.1667, 0.6667, 0.131], ["C", 0.3333, 0.0, 0.131], ["C", 0.1667, 0.1667, 0.131], ["C", 0.3333, 0.5, 0.131], ["C", 0.5, 0.8333, 0.131], ["C", 0.5, 0.3333, 0.131], ["C", 0.6667, 0.6667, 0.131], ["C", 0.8333, 0.0, 0.131], ["C", 0.6667, 0.1667, 0.131], ["C", 0.8333, 0.5, 0.131], ["C", 0.0, 0.8333, 0.131], ["C", 0.0, 0.3333, 0.131], ["Si", 0.1667, 0.6667, 0.1747], ["Si", 0.3333, 0.0, 0.1747], ["Si", 0.1667, 0.1667, 0.1747], ["Si", 0.3333, 0.5, 0.1747], ["Si", 0.5, 0.8333, 0.1747], ["Si", 0.5, 0.3333, 0.1747], ["Si", 0.6667, 0.6667, 0.1747], ["Si", 0.8333, 0.0, 0.1747], ["Si", 0.6667, 0.1667, 0.1747], ["Si", 0.8333, 0.5, 0.1747], ["Si", 0.0, 0.8333, 0.1747], ["Si", 0.0, 0.3333, 0.1747], ["C", 1.0, 0.5, 0.1891], ["C", 0.1667, 0.8333, 0.1891], ["C", 0.0, 0.0, 0.1891], ["C", 0.1667, 0.3333, 0.1891], ["C", 0.3333, 0.6667, 0.1891], ["C", 0.3333, 0.1667, 0.1891], ["C", 0.5, 0.5, 0.1891], ["C", 0.6667, 0.8333, 0.1891], ["C", 0.5, 1.0, 0.1891], ["C", 0.6667, 0.3333, 0.1891], ["C", 0.8333, 0.6667, 0.1891], ["C", 0.8333, 0.1667, 0.1891], ["Si", 1.0, 0.5, 0.2329], ["Si", 0.1667, 0.8333, 0.2329], ["Si", 0.0, 0.0, 0.2329], ["Si", 0.1667, 0.3333, 0.2329], ["Si", 0.3333, 0.6667, 0.2329], ["Si", 0.3333, 0.1667, 0.2329], ["Si", 0.5, 0.5, 0.2329], ["Si", 0.6667, 0.8333, 0.2329], ["Si", 0.5, 1.0, 0.2329], ["Si", 0.6667, 0.3333, 0.2329], ["Si", 0.8333, 0.6667, 0.2329], ["Si", 0.8333, 0.1667, 0.2329], ["C", 0.1667, 0.6667, 0.2475], ["C", 0.3333, 0.0, 0.2475], ["C", 0.1667, 0.1667, 0.2475], ["C", 0.3333, 0.5, 0.2475], ["C", 0.5, 0.8333, 0.2475], ["C", 0.5, 0.3333, 0.2475], ["C", 0.6667, 0.6667, 0.2475], ["C", 0.8333, 0.0, 0.2475], ["C", 0.6667, 0.1667, 0.2475], ["C", 0.8333, 0.5, 0.2475], ["C", 0.0, 0.8333, 0.2475], ["C", 0.0, 0.3333, 0.2475], ["H", 0.1667, 0.6667, 0.2722], ["H", 0.3333, 0.0, 0.2722], ["H", 0.1667, 0.1667, 0.2722], ["H", 0.3333, 0.5, 0.2722], ["H", 0.5, 0.8333, 0.2722], ["H", 0.5, 0.3333, 0.2722], ["H", 0.6667, 0.6667, 0.2722], ["H", 0.8333, 0.0, 0.2722], ["H", 0.6667, 0.1667, 0.2722], ["H", 0.8333, 0.5, 0.2722], ["H", 0.0, 0.8333, 0.2722], ["H", 0.0, 0.3333, 0.2722], ["O", 0.361, 0.0434, 0.8451], ["N", 0.5703, 0.9379, 0.8501], ["Ti", 0.4025, 0.1238, 0.7117], ["O", 0.606, 0.8335, 0.78], ["Ti", 0.635, 0.6305, 0.6999], ["N", 0.8605, 0.128, 0.786], ["O", 0.5158, 0.9813, 0.9602], ["O", 0.3363, 0.6724, 0.7987], ["O", 0.8031, 0.6474, 0.6709], ["O", 0.1478, 0.9935, 0.9055], ["Ti", 0.326, 0.3625, 0.7052], ["Ti", 0.5415, 0.4393, 0.7636], ["O", 0.6004, 0.4537, 0.8527], ["N", 0.3659, 0.9337, 0.902], ["Ti", 0.3863, 0.7928, 0.9253], ["O", 0.2442, 0.9519, 0.7285], ["O", 0.8656, 0.5726, 0.8397], ["Ti", 0.0083, 0.109, 0.8052], ["N", 0.4865, 0.496, 0.6745], ["Ti", 0.7081, 0.3956, 0.8194], ["O", 0.9892, 0.9823, 0.9598], ["O", 0.8364, 0.3827, 0.7864], ["Hf", 0.7862, 0.9517, 0.7524], ["O", 0.1931, 0.1094, 0.7953], ["O", 0.9074, 0.8774, 0.7256], ["O", 0.3575, 0.1798, 0.6731], ["Hf", 0.8902, 0.5535, 0.7576], ["O", 0.6718, 0.2486, 0.8419], ["N", 0.2746, 0.6155, 0.9055], ["Hf", 0.3165, 0.4796, 0.9336], ["O", 0.091, 0.5549, 0.7568], ["Hf", 0.725, 0.8956, 0.8701], ["Ti", 0.951, 0.297, 0.7658], ["O", 0.026, 0.7413, 0.7794], ["Hf", 0.5406, 0.0978, 0.8753], ["O", 0.9842, 0.4972, 0.9609], ["O", 0.3463, 0.1742, 0.9608], ["O", 0.521, 0.2959, 0.7929], ["Ti", 0.3003, 0.0298, 0.9314], ["O", 0.6215, 0.7633, 0.7268], ["Ti", 0.6432, 0.6934, 0.9306], ["O", 0.0075, 0.5079, 0.6703], ["Ti", 0.3986, 0.8513, 0.825], ["O", 0.0606, 0.8914, 0.842], ["O", 0.5002, 0.5272, 0.9617], ["Ti", 0.0283, 0.1995, 0.6991], ["O", 0.7469, 0.7526, 0.8432], ["O", 0.1537, 0.1374, 0.7137], ["O", 0.6347, 0.9891, 0.726], ["Hf", 0.1594, 0.5711, 0.7103], ["O", 0.17, 0.346, 0.9626], ["O", 0.4462, 0.512, 0.7864], ["O", 0.7295, 0.5624, 0.7847], ["Ti", 0.3531, 0.1109, 0.8056], ["Hf", 0.82, 0.3648, 0.9331], ["Hf", 0.9041, 0.7643, 0.8148], ["O", 0.9065, 0.9199, 0.7877], ["O", 0.7762, 0.4763, 0.9022], ["Hf", 0.0355, 0.2404, 0.8814], ["N", 0.1804, 0.8601, 0.9563], ["O", 0.8527, 0.1777, 0.6711], ["O", 0.7002, 0.3403, 0.671], ["Ti", 0.1888, 0.8827, 0.8695], ["O", 0.1797, 0.3196, 0.6675], ["O", 0.8395, 0.1903, 0.9628], ["Ti", 0.7206, 0.1665, 0.706], ["N", 0.8884, 0.1637, 0.7289], ["Ti", 0.4241, 0.3622, 0.8782], ["O", 0.3466, 0.6654, 0.9622], ["Ti", 0.0678, 0.9355, 0.7039], ["O", 0.6681, 0.3346, 0.9627], ["O", 0.1405, 0.8574, 0.6715], ["O", 0.006, 0.6591, 0.7158], ["O", 0.8536, 0.381, 0.7224], ["Hf", 0.1078, 0.5767, 0.8788], ["O", 0.86, 0.0602, 0.9013], ["O", 0.5057, 0.5286, 0.9043], ["O", 0.6403, 0.8043, 0.6714], ["Hf", 0.2281, 0.8015, 0.7609], ["O", 0.8236, 0.6744, 0.9609], ["Hf", 0.7097, 0.0166, 0.9365], ["O", 0.6842, 0.84, 0.9639], ["O", 0.4463, 0.2203, 0.8934], ["O", 0.0411, 0.7166, 0.8945], ["N", 0.5786, 0.8219, 0.9104], ["O", 0.465, 0.5218, 0.7314], ["Ti", 0.7611, 0.5919, 0.8747], ["O", 0.6809, 0.1629, 0.9111], ["O", 0.9481, 0.0921, 0.8459], ["O", 0.5765, 0.1858, 0.726], ["Ti", 0.4655, 0.6832, 0.7617], ["O", 0.9722, 0.3699, 0.8999], ["N", 0.5165, 0.0027, 0.6762], ["Ti", 0.8448, 0.5065, 0.6933], ["O", 0.4097, 0.279, 0.7337], ["O", 0.9929, 0.0076, 0.6704], ["Hf", 0.9866, 0.8251, 0.9323], ["O", 0.1136, 0.4207, 0.8493], ["O", 0.2324, 0.3162, 0.9001], ["Hf", 0.2664, 0.4612, 0.8163], ["O", 0.322, 0.3418, 0.8416], ["N", 0.1665, 0.3887, 0.7186], ["O", 0.1204, 0.3189, 0.7885], ["N", 0.3675, 0.9525, 0.7897], ["O", 0.7151, 0.5291, 0.7252], ["N", 0.2265, 0.7477, 0.8484], ["Ti", 0.5058, 0.8424, 0.6989], ["N", 0.7941, 0.7577, 0.9027], ["O", 0.3253, 0.675, 0.6727], ["N", 0.3515, 0.7386, 0.7319]]}, "structure_after_r2scan": {"lattice_angstrom": [[9.228, 5.328, 0.0], [-9.228, 5.328, 0.0], [0.0, 0.0, 43.245]], "sites_fractional": [["Si", 0.0035, 0.5009, 0.6325], ["Si", 0.1608, 0.8372, 0.6351], ["Si", 0.9973, 0.9995, 0.6328], ["Si", 0.1688, 0.3301, 0.6311], ["Si", 0.3303, 0.6674, 0.6348], ["Si", 0.3361, 0.1673, 0.6347], ["Si", 0.4964, 0.4975, 0.6347], ["Si", 0.6611, 0.8282, 0.6338], ["Si", 0.4998, 0.0003, 0.6369], ["Si", 0.6705, 0.3324, 0.6337], ["Si", 0.8276, 0.6642, 0.6327], ["Si", 0.8346, 0.1666, 0.6333], ["C", 0.1666, 0.6707, 0.6199], ["C", 0.3334, 0.9997, 0.6208], ["C", 0.168, 0.1629, 0.6184], ["C", 0.3328, 0.5017, 0.6193], ["C", 0.4975, 0.8335, 0.6202], ["C", 0.5021, 0.3334, 0.6201], ["C", 0.6626, 0.6639, 0.6189], ["C", 0.8295, 0.9977, 0.6195], ["C", 0.6662, 0.1647, 0.6199], ["C", 0.8349, 0.5003, 0.619], ["C", 0.9944, 0.8316, 0.619], ["C", 0.0011, 0.3328, 0.6187], ["Si", 0.1671, 0.668, 0.5759], ["Si", 0.3336, 0.9999, 0.5764], ["Si", 0.1673, 0.1654, 0.5752], ["Si", 0.3338, 0.501, 0.5756], ["Si", 0.4992, 0.8337, 0.5761], ["Si", 0.5004, 0.3333, 0.5759], ["Si", 0.6656, 0.666, 0.5754], ["Si", 0.8322, 0.9992, 0.5756], ["Si", 0.6659, 0.1656, 0.5759], ["Si", 0.8336, 0.5001, 0.5753], ["Si", 0.9989, 0.8329, 0.5754], ["Si", 1.0, 0.3332, 0.5751], ["C", 0.1667, 0.5, 0.561], ["C", 0.3333, 0.8333, 0.561], ["C", 0.1667, 1.0, 0.561], ["C", 0.3333, 0.3333, 0.561], ["C", 0.5, 0.6667, 0.561], ["C", 0.5, 0.1667, 0.561], ["C", 0.6667, 0.5, 0.561], ["C", 0.8333, 0.8333, 0.561], ["C", 0.6667, 1.0, 0.561], ["C", 0.8333, 0.3333, 0.561], ["C", 0.0, 0.6667, 0.561], ["C", 0.0, 0.1667, 0.561], ["Si", 0.1667, 0.5, 0.5172], ["Si", 0.3333, 0.8333, 0.5172], ["Si", 0.1667, 1.0, 0.5172], ["Si", 0.3333, 0.3333, 0.5172], ["Si", 0.5, 0.6667, 0.5172], ["Si", 0.5, 0.1667, 0.5172], ["Si", 0.6667, 0.5, 0.5172], ["Si", 0.8333, 0.8333, 0.5172], ["Si", 0.6667, 1.0, 0.5172], ["Si", 0.8333, 0.3333, 0.5172], ["Si", 0.0, 0.6667, 0.5172], ["Si", 0.0, 0.1667, 0.5172], ["C", 0.1667, 0.6667, 0.5027], ["C", 0.3333, 0.0, 0.5027], ["C", 0.1667, 0.1667, 0.5027], ["C", 0.3333, 0.5, 0.5027], ["C", 0.5, 0.8333, 0.5027], ["C", 0.5, 0.3333, 0.5027], ["C", 0.6667, 0.6667, 0.5027], ["C", 0.8333, 0.0, 0.5027], ["C", 0.6667, 0.1667, 0.5027], ["C", 0.8333, 0.5, 0.5027], ["C", 0.0, 0.8333, 0.5027], ["C", 0.0, 0.3333, 0.5027], ["Si", 0.1667, 0.6667, 0.459], ["Si", 0.3333, 0.0, 0.459], ["Si", 0.1667, 0.1667, 0.459], ["Si", 0.3333, 0.5, 0.459], ["Si", 0.5, 0.8333, 0.459], ["Si", 0.5, 0.3333, 0.459], ["Si", 0.6667, 0.6667, 0.459], ["Si", 0.8333, 0.0, 0.459], ["Si", 0.6667, 0.1667, 0.459], ["Si", 0.8333, 0.5, 0.459], ["Si", 0.0, 0.8333, 0.459], ["Si", 0.0, 0.3333, 0.459], ["C", 1.0, 0.5, 0.4446], ["C", 0.1667, 0.8333, 0.4446], ["C", 0.0, 0.0, 0.4446], ["C", 0.1667, 0.3333, 0.4446], ["C", 0.3333, 0.6667, 0.4446], ["C", 0.3333, 0.1667, 0.4446], ["C", 0.5, 0.5, 0.4446], ["C", 0.6667, 0.8333, 0.4446], ["C", 0.5, 1.0, 0.4446], ["C", 0.6667, 0.3333, 0.4446], ["C", 0.8333, 0.6667, 0.4446], ["C", 0.8333, 0.1667, 0.4446], ["Si", 1.0, 0.5, 0.4008], ["Si", 0.1667, 0.8333, 0.4008], ["Si", 0.0, 0.0, 0.4008], ["Si", 0.1667, 0.3333, 0.4008], ["Si", 0.3333, 0.6667, 0.4008], ["Si", 0.3333, 0.1667, 0.4008], ["Si", 0.5, 0.5, 0.4008], ["Si", 0.6667, 0.8333, 0.4008], ["Si", 0.5, 1.0, 0.4008], ["Si", 0.6667, 0.3333, 0.4008], ["Si", 0.8333, 0.6667, 0.4008], ["Si", 0.8333, 0.1667, 0.4008], ["C", 0.1667, 0.6667, 0.3862], ["C", 0.3333, 0.0, 0.3862], ["C", 0.1667, 0.1667, 0.3862], ["C", 0.3333, 0.5, 0.3862], ["C", 0.5, 0.8333, 0.3862], ["C", 0.5, 0.3333, 0.3862], ["C", 0.6667, 0.6667, 0.3862], ["C", 0.8333, 0.0, 0.3862], ["C", 0.6667, 0.1667, 0.3862], ["C", 0.8333, 0.5, 0.3862], ["C", 0.0, 0.8333, 0.3862], ["C", 0.0, 0.3333, 0.3862], ["H", 0.1667, 0.6667, 0.3615], ["H", 0.3333, 0.0, 0.3615], ["H", 0.1667, 0.1667, 0.3615], ["H", 0.3333, 0.5, 0.3615], ["H", 0.5, 0.8333, 0.3615], ["H", 0.5, 0.3333, 0.3615], ["H", 0.6667, 0.6667, 0.3615], ["H", 0.8333, 0.0, 0.3615], ["H", 0.6667, 0.1667, 0.3615], ["H", 0.8333, 0.5, 0.3615], ["H", 0.0, 0.8333, 0.3615], ["H", 0.0, 0.3333, 0.3615], ["Si", 0.9975, 0.5, 0.9989], ["Si", 0.1699, 0.8375, 0.9971], ["Si", 0.9989, 0.9967, 0.9981], ["Si", 0.1651, 0.3324, 0.0008], ["Si", 0.3343, 0.6654, 0.0005], ["Si", 0.3356, 0.168, 0.9991], ["Si", 0.4994, 0.5033, 0.0002], ["Si", 0.6697, 0.8329, 0.0021], ["Si", 0.5026, 0.9967, 0.9992], ["Si", 0.6647, 0.3332, 0.0006], ["Si", 0.8319, 0.6655, 0.0001], ["Si", 0.8355, 0.1717, 0.0014], ["C", 0.1669, 0.6681, 0.0126], ["C", 0.3367, 0.0008, 0.0133], ["C", 0.1659, 0.1645, 0.0134], ["C", 0.3323, 0.4992, 0.0152], ["C", 0.501, 0.8316, 0.0149], ["C", 0.4992, 0.3357, 0.014], ["C", 0.6671, 0.6661, 0.0151], ["C", 0.8358, 0.0029, 0.0142], ["C", 0.6655, 0.1657, 0.0146], ["C", 0.8325, 0.5001, 0.0146], ["C", 0.0011, 0.8325, 0.0137], ["C", 0.0009, 0.336, 0.0149], ["Si", 0.1662, 0.6671, 0.0573], ["Si", 0.3338, 0.9998, 0.0575], ["Si", 0.1662, 0.1656, 0.0576], ["Si", 0.3332, 0.4998, 0.0584], ["Si", 0.4999, 0.833, 0.0584], ["Si", 0.4996, 0.3338, 0.0579], ["Si", 0.6666, 0.6661, 0.0585], ["Si", 0.8343, 0.0007, 0.0581], ["Si", 0.6659, 0.1661, 0.0582], ["Si", 0.8334, 0.5003, 0.058], ["Si", 0.0007, 0.8332, 0.0575], ["Si", 0.0001, 0.334, 0.0583], ["C", 0.1667, 0.5, 0.0727], ["C", 0.3333, 0.8333, 0.0727], ["C", 0.1667, 1.0, 0.0727], ["C", 0.3333, 0.3333, 0.0727], ["C", 0.5, 0.6667, 0.0727], ["C", 0.5, 0.1667, 0.0727], ["C", 0.6667, 0.5, 0.0727], ["C", 0.8333, 0.8333, 0.0727], ["C", 0.6667, 1.0, 0.0727], ["C", 0.8333, 0.3333, 0.0727], ["C", 0.0, 0.6667, 0.0727], ["C", 0.0, 0.1667, 0.0727], ["Si", 0.1667, 0.5, 0.1164], ["Si", 0.3333, 0.8333, 0.1164], ["Si", 0.1667, 1.0, 0.1164], ["Si", 0.3333, 0.3333, 0.1164], ["Si", 0.5, 0.6667, 0.1164], ["Si", 0.5, 0.1667, 0.1164], ["Si", 0.6667, 0.5, 0.1164], ["Si", 0.8333, 0.8333, 0.1164], ["Si", 0.6667, 1.0, 0.1164], ["Si", 0.8333, 0.3333, 0.1164], ["Si", 0.0, 0.6667, 0.1164], ["Si", 0.0, 0.1667, 0.1164], ["C", 0.1667, 0.6667, 0.131], ["C", 0.3333, 0.0, 0.131], ["C", 0.1667, 0.1667, 0.131], ["C", 0.3333, 0.5, 0.131], ["C", 0.5, 0.8333, 0.131], ["C", 0.5, 0.3333, 0.131], ["C", 0.6667, 0.6667, 0.131], ["C", 0.8333, 0.0, 0.131], ["C", 0.6667, 0.1667, 0.131], ["C", 0.8333, 0.5, 0.131], ["C", 0.0, 0.8333, 0.131], ["C", 0.0, 0.3333, 0.131], ["Si", 0.1667, 0.6667, 0.1747], ["Si", 0.3333, 0.0, 0.1747], ["Si", 0.1667, 0.1667, 0.1747], ["Si", 0.3333, 0.5, 0.1747], ["Si", 0.5, 0.8333, 0.1747], ["Si", 0.5, 0.3333, 0.1747], ["Si", 0.6667, 0.6667, 0.1747], ["Si", 0.8333, 0.0, 0.1747], ["Si", 0.6667, 0.1667, 0.1747], ["Si", 0.8333, 0.5, 0.1747], ["Si", 0.0, 0.8333, 0.1747], ["Si", 0.0, 0.3333, 0.1747], ["C", 1.0, 0.5, 0.1891], ["C", 0.1667, 0.8333, 0.1891], ["C", 0.0, 0.0, 0.1891], ["C", 0.1667, 0.3333, 0.1891], ["C", 0.3333, 0.6667, 0.1891], ["C", 0.3333, 0.1667, 0.1891], ["C", 0.5, 0.5, 0.1891], ["C", 0.6667, 0.8333, 0.1891], ["C", 0.5, 1.0, 0.1891], ["C", 0.6667, 0.3333, 0.1891], ["C", 0.8333, 0.6667, 0.1891], ["C", 0.8333, 0.1667, 0.1891], ["Si", 1.0, 0.5, 0.2329], ["Si", 0.1667, 0.8333, 0.2329], ["Si", 0.0, 0.0, 0.2329], ["Si", 0.1667, 0.3333, 0.2329], ["Si", 0.3333, 0.6667, 0.2329], ["Si", 0.3333, 0.1667, 0.2329], ["Si", 0.5, 0.5, 0.2329], ["Si", 0.6667, 0.8333, 0.2329], ["Si", 0.5, 1.0, 0.2329], ["Si", 0.6667, 0.3333, 0.2329], ["Si", 0.8333, 0.6667, 0.2329], ["Si", 0.8333, 0.1667, 0.2329], ["C", 0.1667, 0.6667, 0.2475], ["C", 0.3333, 0.0, 0.2475], ["C", 0.1667, 0.1667, 0.2475], ["C", 0.3333, 0.5, 0.2475], ["C", 0.5, 0.8333, 0.2475], ["C", 0.5, 0.3333, 0.2475], ["C", 0.6667, 0.6667, 0.2475], ["C", 0.8333, 0.0, 0.2475], ["C", 0.6667, 0.1667, 0.2475], ["C", 0.8333, 0.5, 0.2475], ["C", 0.0, 0.8333, 0.2475], ["C", 0.0, 0.3333, 0.2475], ["H", 0.1667, 0.6667, 0.2722], ["H", 0.3333, 0.0, 0.2722], ["H", 0.1667, 0.1667, 0.2722], ["H", 0.3333, 0.5, 0.2722], ["H", 0.5, 0.8333, 0.2722], ["H", 0.5, 0.3333, 0.2722], ["H", 0.6667, 0.6667, 0.2722], ["H", 0.8333, 0.0, 0.2722], ["H", 0.6667, 0.1667, 0.2722], ["H", 0.8333, 0.5, 0.2722], ["H", 0.0, 0.8333, 0.2722], ["H", 0.0, 0.3333, 0.2722], ["O", 0.3501, 0.047, 0.8468], ["N", 0.5585, 0.9239, 0.8514], ["Ti", 0.4082, 0.1093, 0.7088], ["O", 0.6016, 0.811, 0.7799], ["Ti", 0.6366, 0.6261, 0.6996], ["N", 0.8413, 0.1066, 0.7865], ["O", 0.5133, 0.9786, 0.9609], ["O", 0.3366, 0.6518, 0.801], ["O", 0.8053, 0.6459, 0.6712], ["O", 0.1406, 0.9855, 0.9056], ["Ti", 0.326, 0.3523, 0.7047], ["Ti", 0.5329, 0.4187, 0.763], ["O", 0.5882, 0.4343, 0.8533], ["N", 0.3598, 0.9286, 0.9027], ["Ti", 0.373, 0.7825, 0.925], ["O", 0.2459, 0.9505, 0.7282], ["O", 0.8534, 0.558, 0.8403], ["Ti", 0.9973, 0.0902, 0.8053], ["N", 0.4876, 0.4925, 0.6748], ["Ti", 0.6974, 0.3801, 0.8197], ["O", 0.9872, 0.9757, 0.9604], ["O", 0.8317, 0.3714, 0.7872], ["Hf", 0.7788, 0.9384, 0.7516], ["O", 0.1827, 0.0958, 0.7964], ["O", 0.9022, 0.8661, 0.7252], ["O", 0.3505, 0.178, 0.6732], ["Hf", 0.8864, 0.5418, 0.7578], ["O", 0.6718, 0.2382, 0.8428], ["N", 0.2622, 0.6047, 0.9062], ["Hf", 0.309, 0.4706, 0.9338], ["O", 0.0929, 0.5512, 0.7569], ["Hf", 0.7167, 0.8835, 0.8706], ["Ti", 0.9333, 0.2771, 0.7675], ["O", 0.0186, 0.7271, 0.7805], ["Hf", 0.5312, 0.0873, 0.875], ["O", 0.9782, 0.4892, 0.9613], ["O", 0.3431, 0.1691, 0.9614], ["O", 0.5128, 0.2769, 0.7937], ["Ti", 0.2943, 0.027, 0.9315], ["O", 0.6122, 0.7545, 0.7259], ["Ti", 0.634, 0.6866, 0.9305], ["O", 0.0085, 0.5046, 0.6708], ["Ti", 0.391, 0.8264, 0.8247], ["O", 0.0477, 0.8746, 0.8419], ["O", 0.4955, 0.5229, 0.9619], ["Ti", 0.0259, 0.1925, 0.6991], ["O", 0.7362, 0.737, 0.8442], ["O", 0.1468, 0.1281, 0.7148], ["O", 0.6313, 0.9827, 0.7261], ["Hf", 0.1586, 0.5613, 0.7107], ["O", 0.1667, 0.3404, 0.9632], ["O", 0.4314, 0.4849, 0.7857], ["O", 0.7205, 0.545, 0.7846], ["Ti", 0.3426, 0.0944, 0.8061], ["Hf", 0.8142, 0.3568, 0.9333], ["Hf", 0.8917, 0.7477, 0.8148], ["O", 0.8949, 0.903, 0.7875], ["O", 0.7739, 0.4735, 0.903], ["Hf", 0.03, 0.2317, 0.8809], ["N", 0.1775, 0.8556, 0.9566], ["O", 0.8491, 0.173, 0.6715], ["O", 0.6985, 0.3374, 0.6716], ["Ti", 0.1802, 0.8748, 0.8697], ["O", 0.1754, 0.3163, 0.6681], ["O", 0.833, 0.1808, 0.9629], ["Ti", 0.7209, 0.1642, 0.7065], ["N", 0.8873, 0.1556, 0.7294], ["Ti", 0.4142, 0.3483, 0.8791], ["O", 0.3426, 0.6603, 0.9623], ["Ti", 0.0651, 0.9308, 0.7034], ["O", 0.6656, 0.3299, 0.9632], ["O", 0.1409, 0.8551, 0.6718], ["O", 0.0066, 0.6537, 0.7167], ["O", 0.8557, 0.3749, 0.7227], ["Hf", 0.0981, 0.5657, 0.8784], ["O", 0.8502, 0.0508, 0.9009], ["O", 0.4976, 0.5172, 0.9042], ["O", 0.6391, 0.8029, 0.6717], ["Hf", 0.218, 0.7936, 0.7598], ["O", 0.8242, 0.6693, 0.9619], ["Hf", 0.7008, 0.0104, 0.9364], ["O", 0.6827, 0.837, 0.9639], ["O", 0.439, 0.2114, 0.8963], ["O", 0.0395, 0.7105, 0.895], ["N", 0.5683, 0.8104, 0.9111], ["O", 0.4709, 0.5132, 0.7317], ["Ti", 0.7471, 0.5793, 0.8748], ["O", 0.6711, 0.1552, 0.911], ["O", 0.9422, 0.0806, 0.8456], ["O", 0.5792, 0.1828, 0.7271], ["Ti", 0.4591, 0.6642, 0.7612], ["O", 0.9667, 0.359, 0.9004], ["N", 0.5077, 0.0048, 0.6779], ["Ti", 0.8448, 0.5032, 0.6936], ["O", 0.4078, 0.2661, 0.7326], ["O", 0.9912, 0.0056, 0.6707], ["Hf", 0.9806, 0.8166, 0.9327], ["O", 0.1085, 0.4113, 0.8495], ["O", 0.2231, 0.3049, 0.9012], ["Hf", 0.2564, 0.4396, 0.8158], ["O", 0.3081, 0.3247, 0.8428], ["N", 0.1742, 0.3835, 0.7197], ["O", 0.1013, 0.2972, 0.7893], ["N", 0.3521, 0.9305, 0.7916], ["O", 0.7175, 0.5226, 0.7248], ["N", 0.2245, 0.7413, 0.8496], ["Ti", 0.5016, 0.8358, 0.6994], ["N", 0.7863, 0.7484, 0.9035], ["O", 0.3259, 0.6739, 0.6734], ["N", 0.3512, 0.7309, 0.7329]]}, "definitions": "The barrier for holes is the channel's valence edge less the insulator's, and that for electrons is the insulator's conduction edge less the channel's. By our own rule, the glass's valence edge passes over one filled level for every 20 anions, which in oxides usually puts it 0.2 to 0.7 eV under the highest, and with nitrogen can put it further. Its conduction edge passes over up to as many empty levels that are spread over fewer than ten atoms.", "run_times": ["r²SCAN and HSE06 on the channel's crystal (8 atoms): 8 s on 16 vCPUs (Intel Xeon).", "melt, quench and vibrations of the glass with PET-MAD, 6 runs (104 atoms): 2,111 to 2,262 s each on 4 vCPUs (AMD EPYC).", "r²SCAN relaxation of the glass in the DFT code, 6 runs (104 atoms): 177 to 877 s each on 16 vCPUs (AMD EPYC, Intel Xeon).", "levels of the glass in the DFT code, once with HSE06 and twice with dielectric-dependent PBE0, 6 runs (104 atoms): 385 to 1,168 s each on 16 vCPUs (AMD EPYC, Intel Xeon).", "melt and quench of the insulator on the channel with PET-MAD, 10 runs (278 atoms): 1,359 to 2,768 s each on 16 vCPUs (AMD EPYC).", "r²SCAN relaxation of the stack in the DFT code, 10 runs (374 atoms): 246 to 923 s each on 16 vCPUs (AMD EPYC, Intel Xeon)."]}